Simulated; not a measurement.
{"material": "amorphous SiO₂/largely crystalline HfO₂ with an oxide layer of 75% P and 25% Pr", "family": "dipole layers between amorphous silica and largely crystalline hafnia", "design": {"dopant": "P", "codopant": "Pr", "share": 25}, "added_cations_1e14_per_cm2": {"P": 5.44, "Pr": 1.81}, "method": "Learned potentials made this structure. NEP89 quenched the two films, and PET-MAD relaxed them, and then, with every mass set to 25 u, melted the middle of the stack at 5000 K, held it at 3200 K for 4.5 ps, cooled it to 1400 K in 9 ps and then to 100 K, and relaxed it. r²SCAN in our DFT code at 500 eV (PAW, Γ point, dipole correction) then relaxed it for up to 12 steps, towards 0.12 eV/Å. Atoms tagged 0 stayed where the potentials put them, and those tagged 2 moved as one body. The undoped stacks' and crystalline oxides' values were calculated beforehand in our DFT code, with the same PAW files. A threshold shift is the vacuum step of a blank, which is the same stack with a layer of HfO₂, less this stack's. The learned potential is poor for open 4f shells, so it melted La in place of Pr, and only the DFT relaxation tells the two apart. There Pr is trivalent, with its 4f electrons held in the core, so their levels are left out of the gap. In trials with P alone, no chain of bonds joined the silica to the hafnia in 3 of 16 cells. The shift of such a cell is that of two separate faces with the oxide between them, and not of a bonded gate stack.", "check_against_measurements": "This method missed its check: for six elements, differences between mean shifts were 0.32 V off, where 0.25 was allowed and predicting no change gives 0.44. That supports a large change's direction, and not its size. The other quantities are unchecked. No measured shift was compared for P. No measured shift was compared for Pr.", "limits": "There is no silicon channel, gate metal or fixed charge, and the layer was put at the interface by hand. The potentials have no explicit long-range electrostatics. PET-MAD's energies favour large dipoles more than r²SCAN's do, so it probably exaggerates differences between layers. The slab's free faces can set its gap. The melt's height is fixed by an assumed volume for each oxide, which the added thickness mostly repeats.", "note": "This is one small glass. Its step scatters from glass to glass by 0.6 to 1.2 V, depending on the layer, so only the mean of many is a prediction. A state's shares are as our DFT code divides it among the atoms, and another division would give other shares.", "caution": "Some of these results are doubtful; see the notes after them.", "zero_of_the_shifts": "The blank only adds HfO₂ to HfO₂, which should shift nothing, yet its vacuum step lies 0.26 ± 0.05 V from that of the stack with no layer, for an unknown cause. So the zero of these shifts is unsure by about that much, and those from the blank were mostly more negative than the measured ones.", "threshold_shift_of_all_cells_V": {"mean": -0.481, "standard_error": 0.098, "cells": 127, "mean_from_the_stack_with_no_layer": -0.208}, "r2SCAN": {"vacuum_step_hafnia_less_silica_eV": -0.993, "slab_gap_eV": 4.403, "highest_filled_state_shares": {"O": 0.95, "Si": 0.0, "Hf": 0.05, "P": 0.0, "Pr": 0.0}, "lowest_empty_state_shares": {"O": 0.41, "Si": 0.01, "Hf": 0.51, "P": 0.04, "Pr": 0.03}, "threshold_shift_V": -1.01, "largest_force_left_eV_per_angstrom": 0.075, "dopants": {"P": {"effective_coordination_number": 3.89, "oxygen_bond_angstrom": 1.535, "share_of_its_oxygens_on_Si": 0.19, "share_of_its_oxygens_on_Hf": 0.48}, "Pr": {"effective_coordination_number": 4.31, "oxygen_bond_angstrom": 2.344, "share_of_its_oxygens_on_Si": 0.44, "share_of_its_oxygens_on_Hf": 0.33}}, "Si_O_Si_bridges": 44, "oxygens_on_one_Si": 9, "O_O_bonds": 0}, "structure_from_the_learned_potentials": {"cell_angstrom": [10.5, 10.5, 31.0], "elements": "O O Si O Si Si Si O O O O Si O O O O O O O Si O Si O Si O Si Si O O Si O Si O O O O O Si O O Si O Si Si O O Si O O O O Si Si O O O Si O Si O O O O O O O O Si O Si Si O Hf O O Hf O Hf O O Hf O Hf O O O O O Hf Hf O O Hf O O O O Hf O O Hf O O O O O O O Hf Hf O O O O Hf O Hf O Hf Hf O O Hf Hf Hf O O Hf O O Hf O Hf O O O O Hf O Hf O O O O P O O O O P O O P O O O P O O P Pr O O O Pr O O O P O", "tags": "01110001101101101001010101101101101111000100010111111011000110001001110122111111122221211221121121211211112212212122222112221121222221112211212111111111111111111111111111", "positions_angstrom": [[1.367, 3.552, 9.321], [3.09, 6.73, 13.178], [7.088, 4.566, 9.711], [6.995, 5.256, 13.868], [2.68, 0.043, 7.526], [1.785, 3.06, 7.824], [7.221, 2.867, 6.209], [5.299, 8.007, 13.785], [8.896, 9.088, 11.037], [1.906, 1.447, 7.757], [6.643, 9.117, 11.983], [3.328, 10.211, 11.894], [5.672, 4.278, 8.912], [4.599, 0.613, 12.191], [7.89, 8.207, 14.317], [3.459, 10.0, 8.872], [2.532, 3.945, 13.9], [0.466, 3.497, 6.899], [2.461, 7.602, 8.851], [0.93, 3.721, 13.525], [6.526, 1.433, 5.808], [3.693, 8.023, 13.896], [8.234, 2.994, 7.562], [7.536, 9.908, 10.888], [9.153, 5.465, 6.832], [8.162, 7.804, 15.884], [8.423, 2.284, 11.217], [6.089, 9.77, 7.042], [7.488, 0.968, 11.337], [6.604, 8.976, 13.611], [8.081, 5.749, 9.15], [10.469, 9.155, 11.184], [1.064, 3.212, 11.848], [5.876, 3.805, 6.422], [4.713, 4.786, 13.107], [0.455, 7.739, 11.797], [6.759, 5.09, 11.229], [1.476, 4.32, 10.69], [10.291, 7.312, 8.145], [7.688, 7.738, 7.62], [4.943, 3.433, 7.733], [9.914, 1.683, 11.088], [8.811, 6.591, 7.952], [9.366, 3.856, 6.679], [3.839, 0.305, 6.378], [3.605, 8.833, 10.999], [5.399, 0.698, 6.774], [2.926, 4.846, 11.232], [9.002, 5.938, 12.383], [9.05, 6.314, 15.916], [2.978, 9.431, 13.379], [0.01, 6.218, 11.888], [7.776, 4.886, 12.469], [5.242, 8.067, 8.832], [7.924, 3.197, 9.991], [1.029, 5.364, 12.839], [3.756, 8.474, 9.403], [8.5, 3.417, 5.29], [6.584, 8.789, 8.209], [6.376, 10.344, 14.405], [0.333, 5.467, 10.485], [1.533, 9.385, 7.229], [3.312, 3.668, 7.522], [7.314, 9.8, 9.258], [0.241, 10.23, 12.396], [0.505, 9.265, 9.622], [5.182, 1.82, 7.965], [0.678, 1.358, 12.128], [8.303, 3.331, 12.503], [3.091, 5.148, 12.852], [1.046, 8.33, 8.408], [2.169, 0.842, 11.557], [8.394, 9.577, 24.176], [4.896, 0.513, 25.703], [6.571, 3.302, 17.674], [4.789, 7.267, 16.773], [10.008, 0.89, 19.869], [4.571, 5.405, 20.425], [8.463, 9.403, 22.092], [8.307, 1.695, 21.719], [10.184, 2.184, 21.403], [10.141, 5.445, 23.894], [1.389, 4.326, 24.18], [3.144, 0.189, 23.891], [3.142, 5.437, 23.885], [10.31, 8.892, 19.694], [10.144, 0.194, 23.883], [4.606, 9.223, 17.606], [1.4, 4.979, 20.497], [6.644, 6.913, 25.276], [1.392, 0.511, 25.704], [10.463, 6.243, 21.244], [1.42, 10.393, 19.513], [1.389, 2.954, 25.654], [4.922, 1.664, 21.774], [10.163, 3.793, 20.18], [4.888, 2.955, 25.658], [8.759, 5.333, 20.559], [3.141, 2.911, 23.698], [0.555, 10.498, 17.658], [6.635, 2.655, 21.604], [8.391, 5.765, 25.71], [3.144, 3.904, 20.011], [1.444, 3.792, 22.104], [4.875, 4.274, 22.019], [3.387, 7.991, 15.491], [10.142, 8.168, 23.697], [6.642, 8.166, 23.693], [6.738, 8.662, 21.23], [10.143, 6.915, 25.282], [4.893, 5.764, 25.699], [4.93, 9.397, 22.024], [10.144, 2.918, 23.696], [8.079, 7.117, 21.022], [3.144, 6.91, 25.273], [3.143, 8.163, 23.689], [10.144, 1.662, 25.278], [6.644, 0.194, 23.886], [6.644, 1.66, 25.281], [3.223, 2.566, 21.639], [8.151, 4.276, 22.049], [8.394, 0.512, 25.704], [1.393, 9.577, 24.175], [3.143, 1.66, 25.282], [10.024, 8.226, 21.559], [2.849, 6.304, 21.077], [8.392, 8.207, 25.65], [3.319, 8.286, 21.491], [4.892, 8.205, 25.647], [8.395, 2.953, 25.652], [4.892, 4.322, 24.179], [6.644, 5.441, 23.888], [8.393, 4.329, 24.182], [5.222, 7.249, 20.714], [1.724, 1.346, 21.047], [6.332, 1.722, 19.61], [1.395, 8.205, 25.648], [4.894, 9.576, 24.175], [1.36, 9.1, 22.016], [9.036, 10.04, 18.531], [1.395, 5.764, 25.705], [7.862, 1.13, 17.662], [6.638, 2.915, 23.701], [0.92, 5.945, 18.777], [6.716, 4.62, 18.524], [5.368, 1.149, 17.309], [5.741, 3.362, 14.896], [7.412, 9.44, 19.537], [1.053, 5.595, 16.419], [6.58, 1.73, 18.151], [2.714, 8.93, 19.793], [3.234, 0.691, 18.597], [5.595, 4.764, 14.38], [3.15, 6.311, 17.733], [5.054, 5.71, 15.437], [0.568, 2.05, 13.705], [4.053, 0.14, 17.456], [10.35, 4.512, 14.688], [0.424, 7.203, 14.624], [10.451, 5.958, 15.317], [1.003, 9.485, 15.671], [8.105, 5.197, 18.488], [6.742, 7.548, 16.598], [1.278, 7.942, 17.299], [4.78, 1.331, 14.279], [9.045, 8.922, 16.678], [5.532, 5.559, 18.278], [3.36, 0.337, 16.105], [1.639, 6.526, 17.589], [6.497, 4.28, 20.041]]}, "structure_after_r2SCAN": {"cell_angstrom": [10.5, 10.5, 31.0], "elements": "O O Si O Si Si Si O O O O Si O O O O O O O Si O Si O Si O Si Si O O Si O Si O O O O O Si O O Si O Si Si O O Si O O O O Si Si O O O Si O Si O O O O O O O O Si O Si Si O Hf O O Hf O Hf O O Hf O Hf O O O O O Hf Hf O O Hf O O O O Hf O O Hf O O O O O O O Hf Hf O O O O Hf O Hf O Hf Hf O O Hf Hf Hf O O Hf O O Hf O Hf O O O O Hf O Hf O O O O P O O O O P O O P O O O P O O P Pr O O O Pr O O O P O", "tags": "01110001101101101001010101101101101111000100010111111011000110001001110122111111122221211221121121211211112212212122222112221121222221112211212111111111111111111111111111", "positions_angstrom": [[1.367, 3.552, 9.321], [3.147, 6.604, 13.083], [7.098, 4.547, 9.707], [6.982, 5.079, 13.856], [2.68, 0.043, 7.526], [1.785, 3.06, 7.824], [7.221, 2.867, 6.209], [5.275, 7.932, 13.804], [8.877, 8.973, 10.995], [1.906, 1.447, 7.757], [6.65, 9.039, 11.991], [3.3, 10.131, 11.936], [5.672, 4.278, 8.912], [4.548, 0.529, 12.306], [7.848, 7.966, 14.283], [3.459, 10.0, 8.872], [2.542, 3.841, 13.846], [0.466, 3.497, 6.899], [2.461, 7.602, 8.851], [0.942, 3.597, 13.467], [6.526, 1.433, 5.808], [3.672, 7.883, 13.873], [8.234, 2.994, 7.562], [7.536, 9.84, 10.892], [9.153, 5.465, 6.832], [8.093, 7.49, 15.833], [8.428, 2.22, 11.177], [6.089, 9.77, 7.042], [7.504, 0.9, 11.336], [6.618, 8.845, 13.615], [8.081, 5.749, 9.15], [10.447, 9.086, 11.167], [1.032, 3.141, 11.801], [5.876, 3.805, 6.422], [4.74, 4.601, 12.992], [0.46, 7.685, 11.799], [6.787, 5.068, 11.225], [1.449, 4.295, 10.692], [10.291, 7.312, 8.145], [7.688, 7.738, 7.62], [4.943, 3.433, 7.733], [9.913, 1.605, 11.031], [8.811, 6.591, 7.952], [9.366, 3.856, 6.679], [3.839, 0.305, 6.378], [3.619, 8.802, 10.997], [5.399, 0.698, 6.774], [2.931, 4.753, 11.18], [9.008, 5.878, 12.424], [8.974, 6.004, 15.855], [2.931, 9.289, 13.389], [0.012, 6.164, 11.912], [7.798, 4.807, 12.456], [5.242, 8.067, 8.832], [7.898, 3.153, 9.972], [1.044, 5.275, 12.807], [3.756, 8.474, 9.403], [8.5, 3.417, 5.29], [6.584, 8.789, 8.209], [6.474, 10.197, 14.449], [0.301, 5.438, 10.486], [1.533, 9.385, 7.229], [3.312, 3.668, 7.522], [7.314, 9.8, 9.258], [0.188, 10.159, 12.374], [0.505, 9.265, 9.622], [5.182, 1.82, 7.965], [0.662, 1.262, 12.088], [8.336, 3.262, 12.459], [3.13, 5.019, 12.793], [1.046, 8.33, 8.408], [2.143, 0.726, 11.52], [8.293, 8.952, 24.106], [4.795, -0.113, 25.633], [6.543, 2.839, 17.6], [4.721, 6.935, 16.72], [9.885, 0.378, 19.84], [4.478, 4.834, 20.339], [8.361, 8.805, 22.028], [8.194, 1.123, 21.673], [10.068, 1.672, 21.367], [10.04, 4.819, 23.824], [1.288, 3.7, 24.11], [3.043, -0.436, 23.822], [3.041, 4.811, 23.815], [10.218, 8.382, 19.655], [10.043, -0.431, 23.814], [4.553, 8.861, 17.583], [1.302, 4.416, 20.404], [6.542, 6.287, 25.206], [1.29, -0.114, 25.634], [10.363, 5.665, 21.166], [1.32, 9.864, 19.514], [1.288, 2.328, 25.584], [4.816, 1.085, 21.689], [10.072, 3.246, 20.076], [4.787, 2.329, 25.588], [8.655, 4.762, 20.483], [3.04, 2.285, 23.628], [0.498, 10.084, 17.681], [6.531, 2.086, 21.537], [8.289, 5.139, 25.64], [3.044, 3.346, 19.926], [1.339, 3.242, 22.027], [4.795, 3.685, 21.928], [3.32, 7.728, 15.452], [10.041, 7.542, 23.627], [6.541, 7.54, 23.623], [6.644, 8.088, 21.147], [10.042, 6.289, 25.212], [4.792, 5.138, 25.629], [4.84, 8.802, 21.96], [10.043, 2.293, 23.626], [7.986, 6.548, 20.933], [3.042, 6.284, 25.203], [3.042, 7.537, 23.619], [10.043, 1.036, 25.208], [6.543, -0.432, 23.816], [6.542, 1.034, 25.212], [3.129, 2.001, 21.561], [8.086, 3.682, 21.974], [8.293, -0.114, 25.634], [1.292, 8.951, 24.105], [3.042, 1.034, 25.212], [9.924, 7.637, 21.49], [2.762, 5.727, 21.004], [8.291, 7.581, 25.58], [3.227, 7.702, 21.419], [4.791, 7.579, 25.577], [8.294, 2.328, 25.582], [4.791, 3.696, 24.109], [6.542, 4.815, 23.818], [8.292, 3.703, 24.112], [5.126, 6.669, 20.638], [1.592, 0.796, 21.05], [6.253, 1.256, 19.538], [1.294, 7.579, 25.578], [4.793, 8.95, 24.106], [1.263, 8.503, 21.951], [8.948, 9.561, 18.514], [1.294, 5.138, 25.636], [7.763, 0.629, 17.595], [6.537, 2.289, 23.631], [0.908, 5.49, 18.721], [6.66, 4.171, 18.44], [5.254, 0.782, 17.258], [5.714, 3.132, 14.783], [7.324, 8.896, 19.47], [0.992, 5.288, 16.346], [6.516, 1.287, 18.083], [2.652, 8.414, 19.741], [3.159, 0.257, 18.633], [5.578, 4.54, 14.288], [3.114, 5.925, 17.644], [4.977, 5.455, 15.336], [0.614, 1.934, 13.65], [3.961, -0.242, 17.465], [10.302, 4.305, 14.574], [0.347, 6.974, 14.624], [10.387, 5.702, 15.28], [0.99, 9.123, 15.693], [8.047, 4.742, 18.386], [6.683, 7.211, 16.552], [1.234, 7.571, 17.332], [4.764, 1.068, 14.439], [9.019, 8.556, 16.634], [5.46, 5.072, 18.181], [3.258, -0.022, 16.12], [1.601, 6.147, 17.558], [6.465, 3.802, 19.957]]}, "notes_on_the_results": {"known_limit": "Where our DFT code holds a lanthanide's 4f shell in the core, it uses pslibrary's PAW files with an added f projector. That projector was set by agreement with VASP, so a repeat in VASP isn't wholly independent. "}, "run_times": ["melt and quench of 2 cells with the learned potential PET-MAD, 64 runs (170 atoms): 2,153 to 7,219 s each on 4 vCPUs (AMD EPYC, Intel Xeon).", "r²SCAN relaxation in our DFT code, 128 runs (170 atoms): 154 to 1,458 s each on 16 vCPUs (AMD EPYC, Intel Xeon).", "HSE06 single point in our DFT code, 4 runs (170 atoms): 589 to 889 s each on 16 vCPUs (AMD EPYC, Intel Xeon)."]}